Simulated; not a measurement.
{"formula": "AgZnF3", "space_group": "Cmcm", "property": "Bader charges", "method": {"name": "r²SCAN, with Bader's analysis of the density", "program": "our DFT code", "known_error": "In our tests on over 100 crystals, our DFT code's and VASP's mean charges of an element differed by 0.01 e in the median, and by about 0.3 e at most, in perchlorates, where our DFT code's match a calculation with all the electrons."}, "notes": ["A Bader charge is not an oxidation state: in a salt it's usually smaller, and in an alloy it also counts how the atoms share the space.", "Our own script averages the atoms' charges, and gives any maximum of the density on a bond between two like atoms of a non-metal or metalloid to those atoms.", "The remaining notes are on the crystal's structure and ground state.", "r²SCAN puts Cu's and Ag's filled d levels too high, so such a compound's gap is typically 1 to 2 eV too narrow, and can close."], "values": {"mean_charges_e": {"Ag": 0.79, "Zn": 1.52, "F": -0.77}, "mean_basin_volumes_Å3": {"Ag": 19.6, "Zn": 8.2, "F": 12.8}}, "structure": {"cell": {"a": 3.966, "b": 16.81, "c": 3.972}, "sites": [["Ag", "4c", 0, 0.1733, 0.25], ["Zn", "4c", 0, 0.4267, 0.25], ["F", "4c", 0, 0.3088, 0.25], ["F", "4c", 0, 0.5532, 0.25], ["F", "4c", 0, 0.9199, 0.25]], "relaxed_in": "r²SCAN", "starting_structure": "a calculated one from the Alexandria database"}, "ground_state": {"method": "r²SCAN", "program": "our DFT code", "energy_above_hull_meV_per_atom": 55, "magnetic_order": "none"}, "notes_on_the_results": {"notes": ["The remaining notes are on the crystal's structure and ground state.", "The crystal lies 55 meV per atom above another structure of this formula, one built by analogy in space group R-3c."]}, "run_times": {"this_property": ["Our DFT code, r²SCAN single point with Bader charges (10 atoms, 320 k-points): 20 s on 4 vCPUs (Intel Xeon)."]}}